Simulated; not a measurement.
{"film": "amorphous ZrSiO₄", "guest": "Ir", "charge": "+1", "method": "Plane-wave PAW DFT in our DFT code, at Γ, in fixed periodic cells with one added atom of the guest. Many starts were proposed by a learned potential, and r²SCAN found every structure here, with a cutoff of 330 eV, coarse grids and a held total spin. Energies are single points at those structures, with a free spin and the program's search for lower electronic states, in r²SCAN, r²SCAN+rVV10 and PBEsol at 570 eV, and in HSE06 and DD-PBE0 at 510 eV. (The cutoffs are smooth, and the program's warnings quote their upper ends, 10% higher.) Another method may prefer another site, spin or path than r²SCAN's. DD-PBE0 is PBE0 with 1/ε∞ of exact exchange, here 0.3. A full shell with a wide gap was tested for a magnetic state only in r²SCAN. There is no spin–orbit coupling, and no thermal or zero-point term. A cell's highest filled and lowest empty Kohn–Sham levels are given where they lie at the guest, shifted for its images, which can put them outside the gap.", "cells": "The film is modelled by 6 periodic cells, with no surface, which were chosen from 8 for a low energy, a wide gap and few dangling bonds. First the learned potential PET-MAD-S 1.6 quenched them from the melt at a median rate of about 70 K/ps, with springs to keep hot anions from pairing. r²SCAN, in an earlier build of our DFT code, then aged each by keeping whichever of over 100 local disturbances lowered it, and r²SCAN+rVV10 relaxed it to zero stress. This record uses 2 of them.", "check_against_measurements": "This film and charge haven't been checked. In the method's main check, which it missed, singly charged ions' barriers in SiO₂ and As₂Se₃ were about a quarter too low. Six looser comparisons were from 56% too low to 31% too high, and four disputed or doubtful measurements were missed by factors of 2 to 9.", "known_errors": "Cells' barriers scatter by a median 21% of their mean. A missed chain leaves a barrier too high, and a missed site too low. Searched twice as hard from another seed, 11 barriers under 2.8 eV moved by a mean of 7% (37% at worst). Higher ones are usually too high: 11 moved by a mean of 12% (39% at worst), mostly downwards. The RPA, at r²SCAN's structures, differed from 113 full shells' barriers by a mean of 4%, and VASP's r²SCAN from 14 barriers by 1%. In cells four times as large, 9 barriers at charge +1 moved by a mean of 1.4%, and 3 other saddles weren't found again. Real films have rarer and deeper traps, and other defects, than a few small cells do.", "film_alone": {"atoms_in_a_cell": {"O": 72, "Si": 18, "Zr": 18}, "density_g_per_cm3": 3.84, "r²SCAN_permittivity_at_Γ_as_a_median_of_three_cells": {"static": 10.43, "optical": 3.29}, "gap_at_Γ_eV": {"r²SCAN": 4.34, "r²SCAN+rVV10": 4.32, "PBEsol": 3.81, "HSE06": 5.51, "DD-PBE0": 6.78}}, "definitions": "A cell's barrier is the highest top on the lowest chain of hops found that takes the guest from its lowest site to a site at least 10 Å away, and counts from the lowest site. The search, in r²SCAN, pulled the guest from the low sites in many directions, ran elastic bands between some of them, converged the saddles that mattered, and relaxed to both sides of each. The other methods were run only at the first site and r²SCAN's one or two highest tops, so they can miss their own highest. It's that atom's own barrier, with no field and no other defect. The charge is the whole cell's, and the barrier has no correction for its images. The film's strain energy is that of its atoms as they stand, with the guest taken away, over the untouched film. Its lasting change compares the last site with the first, each emptied and relaxed. Two of the film's atoms count as bonded up to 0.33 Å over their covalent radii's sum, unless both are Si, Ge, B or P and they share two or more N, O or C neighbours. A bond is listed as broken or made only if their distance also changes by over 0.5 Å, and a metal's contacts with metals, Si or Ge aren't listed.", "this_charge's_mean_energy_over_the_stablest_at_mid-gap_eV": {"r²SCAN": 0.0, "HSE06": 0.0}, "mean_barrier_eV": {"r²SCAN": 2.44, "r²SCAN+rVV10": 2.45, "PBEsol": 2.66, "HSE06": 2.45, "DD-PBE0": 2.48}, "methods_spread_percent_of_r²SCAN's": 9, "methods_agree_on_the_cells'_order": true, "rates": {"about": "log₁₀ of the rate a second of such a move, from each method's mean barrier, with an assumed prefactor of 10¹³ a second, no field, and the film and the charge unchanged. An error of 0.2 eV is 1.5 powers of ten at 400 °C.", "100 °C": {"r²SCAN": -20.0, "r²SCAN+rVV10": -20.1, "PBEsol": -22.9, "HSE06": -20.1, "DD-PBE0": -20.5, "r²SCAN's_slowest_and_fastest_cells": [-22.0, -17.9]}, "400 °C": {"r²SCAN": -5.3, "r²SCAN+rVV10": -5.3, "PBEsol": -6.9, "HSE06": -5.3, "DD-PBE0": -5.6, "r²SCAN's_slowest_and_fastest_cells": [-6.4, -4.1]}}, "by_cell": {"cell 1": {"search": "13 paths that a learned potential proposed, 458 pulls and 32 bands met 287 sites and 94 converged saddles, in 22,854 force calls, of which the last 3,734 gained little or nothing.", "barrier_eV": {"r²SCAN": 2.59, "r²SCAN+rVV10": 2.58, "PBEsol": 2.64, "HSE06": 2.57, "DD-PBE0": 2.58, "r²SCAN in VASP 6.6.1": 2.6}, "r²SCAN": {"lowest_site": {"film's_bonds_changed": {"broken": {"Zr–O": 2}, "made": {"Zr–O": 1}}, "neighbours_Å": "O 2.06, O 2.06, O 2.08, O 2.08, Zr 2.60, O 2.65", "guest's_Bader_charge_e": 0.58, "cell's_moment_μB": 0, "highest_filled_level": {"over_the_film's_valence_edge_eV": 1.8, "share_on_the_guest": 0.63}, "film's_strain_energy_eV": 2.46, "atoms_within_3.6_Å_of_the_guest_xyz": "O 1.36 -1.27 -0.89; O 1.16 1.28 1.13; O -1.46 1.00 1.10; O -1.38 -0.76 -1.37; Zr 0.99 -2.22 0.93; O -1.25 1.97 -1.27; Zr 0.00 0.34 2.72; Si -2.34 1.65 -0.09; Zr -0.76 0.58 -3.00; O 0.99 1.86 -2.46; O 1.51 -1.20 2.61; O -1.46 -0.96 2.92; Si -2.56 -1.89 -1.25"}, "highest_top": {"distance_from_the_lowest_site_Å": 7.1, "film's_bonds_changed_since_then": {"broken": {"Zr–O": 1}, "made": {"Zr–O": 7}}, "neighbours_Å": "O 2.04, O 2.08, O 2.55, O 2.60", "guest's_Bader_charge_e": 0.53, "cell's_moment_μB": 0, "highest_filled_level": {"over_the_film's_valence_edge_eV": 1.87, "share_on_the_guest": 0.8}, "lowest_empty_level": {"over_the_film's_valence_edge_eV": 3.6, "share_on_the_guest": 0.67}, "film's_strain_energy_eV": 1.76, "atoms_within_3.6_Å_of_the_guest_xyz": "O -0.55 -0.19 -1.95; O 0.88 1.87 -0.20; O 0.12 1.26 2.21; Si -2.05 0.50 -1.46; O -1.00 -2.40 -0.04; Si 0.03 2.49 1.05; O 1.05 -1.20 2.19; O -2.82 -0.46 -0.32; Si 0.63 0.10 -3.07; O -2.01 2.12 -1.57; Si -2.55 -2.11 -0.47; O 3.14 -0.04 -1.24; O 1.43 1.42 -2.76; O -1.55 2.83 1.13; O 3.21 0.56 1.35"}, "hops": [{"top_eV": 2.31, "neighbours_at_the_top_Å": "O 2.07, O 2.15, O 2.23, O 2.62", "next_site_eV": 1.02, "neighbours_there_Å": "O 1.87, O 2.05, O 2.11, Zr 2.73", "guest_moves_Å": 5.5, "film's_largest_move_Å": 1.2, "lesser_sites_passed": 8}, {"top_eV": 2.12, "neighbours_at_the_top_Å": "O 2.03, O 2.12, O 2.28, O 2.47", "next_site_eV": 1.45, "neighbours_there_Å": "O 2.02, O 2.13, O 2.18, O 2.25", "guest_moves_Å": 1.2, "film's_largest_move_Å": 1.2}, {"top_eV": 2.34, "neighbours_at_the_top_Å": "O 2.05, O 2.14, O 2.33, O 2.55", "next_site_eV": 1.91, "neighbours_there_Å": "O 2.12, O 2.14, O 2.20, O 2.25", "guest_moves_Å": 1.3, "film's_largest_move_Å": 0.8}, {"top_eV": 2.59, "neighbours_at_the_top_Å": "O 2.04, O 2.08, O 2.55, O 2.60", "next_site_eV": 1.12, "neighbours_there_Å": "O 2.08, O 2.09, O 2.10, O 2.10, Zr 2.48", "guest_moves_Å": 1.4, "film's_largest_move_Å": 0.9, "lesser_sites_passed": 1}, {"top_eV": 2.5, "neighbours_at_the_top_Å": "O 2.04, O 2.06, O 2.08, O 2.60, Zr 2.68", "next_site_eV": 1.15, "neighbours_there_Å": "O 2.01, O 2.04, O 2.04, O 2.14, Zr 2.43", "guest_moves_Å": 1.4, "film's_largest_move_Å": 1.1, "lesser_sites_passed": 1}, {"top_eV": 2.06, "neighbours_at_the_top_Å": "O 1.91, O 2.00, O 2.04, Zr 2.52", "next_site_eV": 1.74, "neighbours_there_Å": "O 1.95, O 2.07, O 2.11, O 2.19, Zr 2.56", "guest_moves_Å": 1.9, "film's_largest_move_Å": 1.4, "lesser_sites_passed": 2}], "film's_bonds_changed_at_the_end": {"broken": {"Zr–O": 5}, "made": {"Zr–O": 7}}, "lasting_change_in_the_film_eV": 0.0}}, "cell 2": {"search": "9 paths that a learned potential proposed, 275 pulls and 24 bands met 153 sites and 41 converged saddles, in 11,117 force calls, of which the last 3,868 gained little or nothing.", "barrier_eV": {"r²SCAN": 2.28, "r²SCAN+rVV10": 2.32, "PBEsol": 2.68, "HSE06": 2.34, "DD-PBE0": 2.37}, "r²SCAN": {"lowest_site": {"film's_bonds_changed": "none", "neighbours_Å": "O 2.02, O 2.05, O 2.07, O 2.08, Zr 2.68", "guest's_Bader_charge_e": 0.47, "cell's_moment_μB": 0, "highest_filled_level": {"over_the_film's_valence_edge_eV": 1.23, "share_on_the_guest": 0.59}, "film's_strain_energy_eV": 1.62, "atoms_within_3.6_Å_of_the_guest_xyz": "O -0.43 0.03 -1.97; O 0.08 -0.20 2.04; O 0.86 -1.84 -0.39; O -1.13 1.74 0.22; Si -1.37 -1.03 1.89; Zr -2.48 0.37 -0.95; Zr 1.51 -0.74 -2.20; O -2.67 -0.40 1.11; Si -0.18 3.00 -0.11; Si -0.20 -3.00 0.16; O 2.34 0.89 -1.73; O -0.99 -2.55 1.51; Zr 1.14 1.52 2.55; O 0.34 2.86 -1.64; O 1.01 3.09 1.00"}, "highest_top": {"distance_from_the_lowest_site_Å": 7.4, "film's_bonds_changed_since_then": {"broken": {"Zr–O": 1}}, "neighbours_Å": "O 1.97, O 2.07, Zr 2.48, O 2.50", "guest's_Bader_charge_e": 0.64, "cell's_moment_μB": 0.0, "guest's_Hirshfeld_moment_μB": 0.01, "highest_filled_level": {"over_the_film's_valence_edge_eV": 1.48, "share_on_the_guest": 0.73}, "lowest_empty_level": {"over_the_film's_valence_edge_eV": 2.98, "share_on_the_guest": 0.65}, "film's_strain_energy_eV": 1.55, "atoms_within_3.6_Å_of_the_guest_xyz": "O -1.26 1.51 0.11; O 1.73 0.80 -0.79; Zr 0.12 1.87 1.63; O -1.20 -0.02 2.20; O 2.11 1.00 1.77; O 0.55 -2.27 1.81; Si 2.92 0.66 0.38; Zr -2.95 1.13 1.35; O -3.34 -0.66 0.58; O 0.00 3.00 -1.80; O 3.38 -0.87 0.18; O 0.34 0.78 -3.41"}, "hops": [{"top_eV": 1.75, "neighbours_at_the_top_Å": "O 2.04, O 2.08, O 2.09, O 2.66", "next_site_eV": 1.15, "neighbours_there_Å": "O 2.08, O 2.08, O 2.09, O 2.15", "guest_moves_Å": 1.1, "film's_largest_move_Å": 0.8, "lesser_sites_passed": 1}, {"top_eV": 1.74, "neighbours_at_the_top_Å": "O 2.06, O 2.07, O 2.09", "next_site_eV": 1.02, "neighbours_there_Å": "O 2.00, O 2.10, O 2.15, O 2.25, Zr 2.75", "guest_moves_Å": 1.8, "film's_largest_move_Å": 1.0, "lesser_sites_passed": 1}, {"top_eV": 1.99, "neighbours_at_the_top_Å": "O 1.99, O 2.13, O 2.15, Zr 2.72", "next_site_eV": 1.19, "neighbours_there_Å": "O 1.98, O 2.15, O 2.16, O 2.21", "guest_moves_Å": 2.8, "film's_largest_move_Å": 1.2, "lesser_sites_passed": 4}, {"top_eV": 2.28, "neighbours_at_the_top_Å": "O 1.97, O 2.07, Zr 2.48, O 2.50", "next_site_eV": 0.95, "neighbours_there_Å": "O 1.98, O 2.00, O 2.04", "guest_moves_Å": 2.8, "film's_largest_move_Å": 0.8, "lesser_sites_passed": 4}, {"top_eV": 2.28, "neighbours_at_the_top_Å": "O 1.99, O 2.09, O 2.13, O 2.46, Zr 2.56", "next_site_eV": 0.46, "neighbours_there_Å": "O 2.02, O 2.05, O 2.07, O 2.11, Zr 2.73", "guest_moves_Å": 3.1, "film's_largest_move_Å": 0.7, "lesser_sites_passed": 5}, {"top_eV": 2.16, "neighbours_at_the_top_Å": "O 1.96, O 2.07, O 2.11, O 2.59, O 2.63, Zr 2.79", "next_site_eV": 1.28, "neighbours_there_Å": "O 1.98, O 2.05, O 2.07, O 2.15, Zr 2.62", "guest_moves_Å": 1.6, "film's_largest_move_Å": 0.8, "lesser_sites_passed": 1}], "film's_bonds_changed_at_the_end": {"broken": {"Zr–O": 3}}, "lasting_change_in_the_film_eV": 0.0}}}, "run_times": ["further relaxations at one charge, in r²SCAN at the searches' cutoff, in our DFT code, 2 runs (109 atoms): 107 to 109 s each on one H100.", "a stretch of the search for hops, in r²SCAN at the searches' cutoff, in our DFT code, 6 runs (109 atoms): 514 to 762 s each on one H100.", "searches for saddles and their ends with a learned potential, and not DFT, 4 runs (109 atoms): 438 to 499 s each on one shared H100.", "saddles from proposed paths, in r²SCAN at the searches' cutoff, in our DFT code, 2 runs (109 atoms): 272 to 441 s each on one H100.", "bands that could complete a lower chain, in r²SCAN at the searches' cutoff, in our DFT code, 3 runs (109 atoms): 35 to 82 s each on one H100.", "single points in r²SCAN, with the search for lower states, in our DFT code, 6 runs (108 to 109 atoms): 137 to 1,642 s each on 8 vCPUs (AMD EPYC, AMD EPYC 9755).", "single points in r²SCAN, then r²SCAN+rVV10, then PBEsol, with the search for lower states, in our DFT code, 6 runs (109 atoms): 175 to 630 s each on 8 vCPUs (AMD EPYC, AMD EPYC 9755, Intel Xeon 6975P-C).", "single points in HSE06, then DD-PBE0, with the search for lower states, in our DFT code, 6 runs (109 atoms): 37 to 88 s each on one H100.", "relaxations of the film with the guest taken out, in r²SCAN at the searches' cutoff, in our DFT code, 2 runs (108 atoms): 174 to 523 s each on 4 vCPUs (AMD EPYC 9755, Intel Xeon)."]}